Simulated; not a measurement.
{"material": "amorphous Nd₂Zr₂O₇ on 4H-SiC", "family": "amorphous insulators on GaN and silicon carbide", "design": {"channel": "4H-SiC", "host": "Nd", "guest": "Zr", "share": 0.5, "nitrogen": 0}, "what": "one cell of amorphous Nd₂Zr₂O₇", "formula": "Nd18Zr18O63", "method": "Quenched from the melt with the learned potential PET-MAD, which also gave the vibrations, and relaxed with its cell in r²SCAN (our DFT code). The gap with vibrations is from one snapshot, so its difference from the gap at rest is noisy. A gap is at Γ. It passes over one filled level for every 20 anions, and up to as many empty ones that are spread over fewer than ten atoms. The optical permittivity is from r²SCAN in VASP.", "check_against_measurements": {"summary": "Barriers for holes were compared with 18 photoemission values from three groups, mostly of simple oxides on GaN. A change of insulator within one group's values was 0.63 eV off, against 1.03 eV for predicting no change, but among the metal oxides alone it was hardly better than predicting no change. Barriers for electrons failed the same check (1.6 eV off, no better than no change), and oxynitrides, the interface's own dipole and the other properties are unchecked.", "properties": {"barrier for holes": {"bar": "missed, with an error in a change of 0.63 eV, where 0.5 was allowed and predicting no change gives 1.03", "least_change_taken_as_resolved": "0.65 eV"}}, "failed": {"barrier for electrons": "an error in a change of 1.63 eV, against a bar of 0.50 and 1.60 for predicting no change"}}, "known_limit": "Against 12 measured cases on GaN and SiC, ten of this method's conduction edges were within about 0.8 eV, as often high as low. MgO's was about 3 eV too low, and that of an oxide of Al and Ti 1.5 eV too high. So a change in the barrier for electrons between insulators was no better than predicting none. Where our DFT code holds a lanthanide's 4f shell in the core, it uses pslibrary's PAW files with an added f projector. That projector was set by agreement with VASP, so a repeat in VASP isn't wholly independent.", "caveats": ["The learned potential treated Nd as La. DFT has Nd with its 4f shell in the core, so the edges leave out any 4f levels.", "By our own rule, a cell is partly crystallised if its cations' strongest Bragg peak is over half a perfect crystal's. Glassy ones have 0.15 to 0.4 of it, and some lie between.", "The hybrid's gaps of these glasses can miss those of real films by about 2 eV either way. Silica's is 9.9 eV against a measured 8.9 (Afanas'ev and Stesmans, 2000), and MgO's barriers on GaN are 2.3 eV for holes and 0.1 for electrons, against a measured 1.2 and 2.8 (Supardan and colleagues, 2019)."], "quench_ps": 13.8, "partly_crystallised": false, "density_g_cm3": 5.944, "optical_permittivity_zz": 4.147, "gap_ev": {"r2scan": 4.306, "hse06": 5.323, "dielectric_dependent_pbe0": 5.992, "dielectric_dependent_pbe0_with_vibrations": 5.543}, "cations": {"Nd": {"anions_around": 6.778, "median_bond_angstrom": 2.424}, "Zr": {"anions_around": 6.111, "median_bond_angstrom": 2.114}}, "largest_force_left_ev_angstrom": 0.02, "structure_from_learned_potential": {"lattice_angstrom": [[11.444, 0.0, 0.0], [0.0, 11.444, 0.0], [0.0, 0.0, 11.444]], "sites_fractional": [["Nd", 0.7064, 0.489, 0.2265], ["Nd", 0.4544, 0.6422, 0.4108], ["Nd", 0.5627, 0.2542, 0.6331], ["Zr", 0.405, 0.7965, 0.8501], ["Zr", 0.0198, 0.2922, 0.3121], ["O", 0.0552, 0.8046, 0.6223], ["O", 0.8638, 0.3395, 0.3918], ["Nd", 0.9494, 0.7119, 0.3806], ["O", 0.6683, 0.4236, 0.548], ["O", 0.2087, 0.1518, 0.8561], ["O", 0.2669, 0.9429, 0.1279], ["O", 0.6293, 0.9538, 0.4513], ["O", 0.9531, 0.6527, 0.8523], ["Nd", 0.4572, 0.0086, 0.1218], ["O", 0.5542, 0.7128, 0.5614], ["O", 0.5805, 0.8057, 0.8357], ["O", 0.4258, 0.2613, 0.4557], ["O", 0.237, 0.498, 0.0525], ["Zr", 0.8323, 0.1666, 0.7637], ["O", 0.7169, 0.2967, 0.8046], ["Zr", 0.9387, 0.7354, 0.0488], ["O", 0.3837, 0.9686, 0.9038], ["Nd", 0.6556, 0.8804, 0.633], ["O", 0.5703, 0.6353, 0.134], ["Zr", 0.2298, 0.7379, 0.6053], ["O", 0.6994, 0.0368, 0.764], ["Zr", 0.9725, 0.9957, 0.2543], ["Zr", 0.3449, 0.0646, 0.7494], ["O", 0.0105, 0.338, 0.6069], ["O", 0.4079, 0.2195, 0.1301], ["O", 0.3272, 0.567, 0.548], ["O", 0.4568, 0.0345, 0.6097], ["O", 0.4785, 0.4614, 0.2593], ["O", 0.2088, 0.4009, 0.8271], ["O", 0.6155, 0.8734, 0.071], ["Zr", 0.9451, 0.66, 0.6788], ["Zr", 0.4489, 0.9708, 0.4327], ["O", 0.9907, 0.1119, 0.7054], ["O", 0.1945, 0.3305, 0.3623], ["O", 0.0122, 0.5555, 0.0389], ["Zr", 0.3253, 0.472, 0.7033], ["O", 0.2087, 0.1155, 0.6248], ["O", 0.3754, 0.7039, 0.9927], ["O", 0.8562, 0.9766, 0.3931], ["Nd", 0.2378, 0.8137, 0.2814], ["Nd", 0.1585, 0.6133, 0.8945], ["Zr", 0.116, 0.5346, 0.1794], ["O", 0.2813, 0.8734, 0.7303], ["Nd", 0.134, 0.4862, 0.4943], ["O", 0.803, 0.8188, 0.9519], ["O", 0.8512, 0.0736, 0.9244], ["Nd", 0.6364, 0.5751, 0.6848], ["O", 0.0919, 0.7888, 0.9792], ["O", 0.0532, 0.7006, 0.204], ["O", 0.6216, 0.1005, 0.0166], ["O", 0.9659, 0.2871, 0.8508], ["O", 0.529, 0.0926, 0.3051], ["Zr", 0.4077, 0.5585, 0.1103], ["Zr", 0.253, 0.2016, 0.4681], ["Zr", 0.6583, 0.7058, 0.9935], ["O", 0.7578, 0.3641, 0.0606], ["O", 0.3377, 0.8206, 0.4845], ["O", 0.2461, 0.3371, 0.6113], ["O", 0.935, 0.5605, 0.5205], ["O", 0.0739, 0.3294, 0.1429], ["Nd", 0.6836, 0.8434, 0.2754], ["Zr", 0.8446, 0.3968, 0.5586], ["Nd", 0.7403, 0.1499, 0.3857], ["O", 0.0707, 0.1458, 0.4054], ["O", 0.286, 0.612, 0.2398], ["O", 0.895, 0.1649, 0.2454], ["O", 0.0409, 0.0591, 0.1015], ["O", 0.6449, 0.2963, 0.2782], ["O", 0.6594, 0.5671, 0.8873], ["O", 0.0215, 0.4832, 0.3154], ["O", 0.8334, 0.5081, 0.7083], ["O", 0.8836, 0.8593, 0.1816], ["O", 0.4505, 0.1946, 0.7979], ["Nd", 0.2602, 0.303, 0.0077], ["Nd", 0.9169, 0.2184, 0.0476], ["Nd", 0.5821, 0.2914, 0.9572], ["Zr", 0.7063, 0.9732, 0.9336], ["O", 0.0734, 0.9001, 0.3582], ["O", 0.4869, 0.4263, 0.7179], ["O", 0.8013, 0.7481, 0.6396], ["O", 0.7785, 0.2092, 0.5896], ["O", 0.1304, 0.5928, 0.6833], ["O", 0.3388, 0.6513, 0.7597], ["Nd", 0.0366, 0.9969, 0.548], ["Nd", 0.8488, 0.4756, 0.9092], ["O", 0.3026, 0.0556, 0.3859], ["Nd", 0.1577, 0.9722, 0.9687], ["O", 0.7962, 0.625, 0.0767], ["Zr", 0.477, 0.2767, 0.2847], ["Zr", 0.1105, 0.256, 0.7307], ["O", 0.1485, 0.6851, 0.4466], ["O", 0.7435, 0.6677, 0.3353], ["O", 0.4682, 0.8461, 0.2976], ["O", 0.4386, 0.4241, 0.0041]]}, "structure_after_r2scan": {"lattice_angstrom": [[11.525, -0.217, -0.101], [-0.217, 10.916, -0.035], [-0.101, -0.035, 11.655]], "sites_fractional": [["Nd", 0.7103, 0.4785, 0.2073], ["Nd", 0.4567, 0.6411, 0.4135], ["Nd", 0.5676, 0.2237, 0.6311], ["Zr", 0.4225, 0.8022, 0.848], ["Zr", 0.0141, 0.2878, 0.314], ["O", 0.1021, 0.8218, 0.6614], ["O", 0.8637, 0.3473, 0.3919], ["Nd", 0.9511, 0.6912, 0.364], ["O", 0.6607, 0.4061, 0.5446], ["O", 0.204, 0.1479, 0.867], ["O", 0.2861, 0.9167, 0.1452], ["O", 0.6087, 0.0245, 0.5164], ["O", 0.9546, 0.6565, 0.8369], ["Nd", 0.4653, 0.0033, 0.1259], ["O", 0.5802, 0.7103, 0.5629], ["O", 0.595, 0.8184, 0.8254], ["O", 0.426, 0.2707, 0.4478], ["O", 0.247, 0.5187, 0.0465], ["Zr", 0.829, 0.1742, 0.7626], ["O", 0.7155, 0.3145, 0.7867], ["Zr", 0.9365, 0.739, 0.0392], ["O", 0.3654, 0.9584, 0.915], ["Nd", 0.6871, 0.8772, 0.6255], ["O", 0.5894, 0.6333, 0.1433], ["Zr", 0.2474, 0.7399, 0.6104], ["O", 0.6926, 0.0423, 0.7562], ["Zr", 0.9505, 0.9994, 0.2628], ["Zr", 0.3304, 0.0651, 0.7543], ["O", 0.002, 0.3437, 0.6184], ["O", 0.3784, 0.202, 0.1428], ["O", 0.3312, 0.5657, 0.5582], ["O", 0.4024, 0.0897, 0.5905], ["O", 0.4749, 0.4709, 0.2691], ["O", 0.208, 0.4005, 0.8336], ["O", 0.6205, 0.8755, 0.0684], ["Zr", 0.9644, 0.6741, 0.6663], ["Zr", 0.4532, 0.9773, 0.4365], ["O", 0.9781, 0.1063, 0.7123], ["O", 0.1781, 0.3046, 0.3892], ["O", 0.0114, 0.5515, 0.0311], ["Zr", 0.3235, 0.4669, 0.7119], ["O", 0.1847, 0.1065, 0.6335], ["O", 0.4465, 0.6965, 0.9872], ["O", 0.7962, 0.9671, 0.351], ["Nd", 0.2234, 0.824, 0.3079], ["Nd", 0.1458, 0.61, 0.8864], ["Zr", 0.1228, 0.5389, 0.1709], ["O", 0.3455, 0.8806, 0.7053], ["Nd", 0.133, 0.4808, 0.5013], ["O", 0.7982, 0.8189, 0.9455], ["O", 0.838, 0.0855, 0.9248], ["Nd", 0.6236, 0.55, 0.6806], ["O", 0.0918, 0.7956, 0.9692], ["O", 0.065, 0.7066, 0.1969], ["O", 0.5992, 0.1043, 0.9985], ["O", 0.9607, 0.2992, 0.8524], ["O", 0.5221, 0.0873, 0.3063], ["Zr", 0.4152, 0.5678, 0.119], ["Zr", 0.2696, 0.1869, 0.4897], ["Zr", 0.6503, 0.6985, 0.9852], ["O", 0.7651, 0.3547, 0.041], ["O", 0.3502, 0.8131, 0.4787], ["O", 0.2385, 0.3318, 0.6212], ["O", 0.944, 0.5622, 0.5205], ["O", 0.0894, 0.3315, 0.1461], ["Nd", 0.6889, 0.8144, 0.252], ["Zr", 0.8387, 0.3994, 0.5574], ["Nd", 0.733, 0.1597, 0.3832], ["O", 0.0143, 0.1241, 0.4008], ["O", 0.2948, 0.6246, 0.245], ["O", 0.8783, 0.1765, 0.2316], ["O", 0.0377, 0.0552, 0.1193], ["O", 0.6361, 0.2925, 0.2639], ["O", 0.6491, 0.5538, 0.8791], ["O", 0.038, 0.4882, 0.3157], ["O", 0.8203, 0.5363, 0.6904], ["O", 0.8824, 0.8422, 0.1759], ["O", 0.4589, 0.1775, 0.8011], ["Nd", 0.2603, 0.3077, 0.0148], ["Nd", 0.9245, 0.2251, 0.0453], ["Nd", 0.5816, 0.3009, 0.9346], ["Zr", 0.6955, 0.9767, 0.9267], ["O", 0.0421, 0.8901, 0.3693], ["O", 0.4789, 0.4086, 0.7269], ["O", 0.8738, 0.817, 0.5937], ["O", 0.7834, 0.2066, 0.5868], ["O", 0.1284, 0.5874, 0.6822], ["O", 0.3281, 0.6528, 0.7767], ["Nd", 0.0203, 0.9812, 0.5602], ["Nd", 0.8418, 0.48, 0.8912], ["O", 0.2901, 0.0373, 0.39], ["Nd", 0.1727, 0.9764, 0.0042], ["O", 0.7953, 0.6167, 0.0584], ["Zr", 0.4679, 0.2792, 0.2807], ["Zr", 0.1011, 0.2536, 0.7344], ["O", 0.1466, 0.6918, 0.4634], ["O", 0.7581, 0.6409, 0.3278], ["O", 0.4998, 0.8373, 0.3198], ["O", 0.4455, 0.4139, 0.0298]]}, "run_times": ["r²SCAN and HSE06 on the channel's crystal in our DFT code (8 atoms): 8 s on 16 vCPUs (Intel Xeon).", "melt, quench and vibrations of the glass with PET-MAD, 6 runs (99 atoms): 1,212 to 2,314 s each on 4 vCPUs (AMD EPYC, Intel Xeon).", "r²SCAN relaxation of the glass in our DFT code, 6 runs (99 atoms): 131 to 801 s each on 16 vCPUs (AMD EPYC, Intel Xeon).", "levels of the glass in our DFT code, once with HSE06 and twice with dielectric-dependent PBE0, 6 runs (99 atoms): 216 to 398 s each on 16 vCPUs (AMD EPYC).", "melt and quench of the insulator on the channel with PET-MAD, 10 runs (268 atoms): 650 to 2,106 s each on 16 vCPUs (AMD EPYC, Intel Xeon).", "r²SCAN relaxation of the stack in our DFT code, 10 runs (364 atoms): 235 to 566 s each on 16 vCPUs (AMD EPYC, Intel Xeon)."]}